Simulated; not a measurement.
{"formula": "Nb2CS2", "space_group": "P-3m1", "property": "Bader charges", "method": {"name": "r²SCAN+rVV10, with Bader's analysis of the density", "program": "our DFT code", "known_error": "In our tests on over 100 crystals, our DFT code's and VASP's mean charges of an element differed by 0.01 e in the median, and by about 0.3 e at most, in perchlorates, where our DFT code's match a calculation with all the electrons."}, "notes": ["A Bader charge is not an oxidation state: in a salt it's usually smaller, and in an alloy it also counts how the atoms share the space.", "Our own script averages the atoms' charges, and gives any maximum of the density on a bond between two like atoms of a non-metal or metalloid to those atoms.", "Electrons between the atoms, as in an electride, count as an atom's unless the density has a maximum there."], "structure": {"cell": {"a": 3.279, "c": 8.64}, "sites": [["Nb", "2d", "1/3", "2/3", 0.1379], ["C", "1a", 0, 0, 0], ["S", "2d", "1/3", "2/3", 0.6746]], "relaxed_in": "r²SCAN+rVV10", "starting_structure": "a measured one from the Crystallography Open Database"}, "values": {"mean_charges_e": {"Nb": 1.8, "C": -1.89, "S": -0.85}, "mean_basin_volumes_Å3": {"Nb": 11.4, "C": 12.0, "S": 22.8}}, "ground_state": {"method": "r²SCAN+rVV10", "program": "our DFT code", "energy_above_hull_meV_per_atom": 36, "magnetic_order": "none"}, "run_times": {"this_property": ["Our DFT code, r²SCAN+rVV10 single point with Bader charges (5 atoms, 1,125 k-points): 10 s on 4 vCPUs (AMD EPYC)."]}}